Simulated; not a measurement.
{"formula": "Ag3NbS4", "space_group": "P-43m", "property": "point defect", "of": {"defect": "Cl on S's site"}, "method": {"name": "HSE06 supercell at one k-point, with the atoms held where r²SCAN+rVV10 left them after a search in PBEsol, and corrected for its size", "program": "VASP 6.6.1, with our DFT code for the band gap and the permittivities, and pydefect 0.10.1 for the correction"}, "notes": ["Charges from +1 to −1 were calculated, in a supercell of 48 atoms whose images lie 10.4 Å apart. There, at one mean-value k-point, away from Γ, VASP relaxed twelve defect structures with PBEsol, and then, with r²SCAN+rVV10, the best at each charge that the defect held. A relaxation stops, often at its first step in the second functional, once it is predicted to gain under 4 meV more in the first or 8 meV in the second, and that gain is counted. One that runs out of steps may have up to 50 meV left. The size correction (after Kumagai and Oba) uses a static permittivity of 5.2.", "Only the nearest neighbours are listed, so longer bonds may be left out.", "The remaining notes are on the crystal's structure and ground state.", "r²SCAN+rVV10 puts Cu's and Ag's filled d levels too high, so such a compound's gap is typically 0.6 to 1.1 eV too narrow, and can close."], "caution": "Some of these results are doubtful; see the notes after them.", "structure": {"cell": {"a": 5.988}, "sites": [["Ag", "3c", 0, 0.5, 0.5], ["Nb", "1b", 0.5, 0.5, 0.5], ["S", "4e", 0.2741, 0.2741, 0.2741]], "relaxed_in": "r²SCAN+rVV10", "starting_structure": "a calculated one, made by putting other elements into a structure from the Materials Project or the Crystallography Open Database and relaxing it with the learned potential PET-OMat"}, "values": {"host_band_gap_eV": 2.56, "stable_charges": [1, 0, -1], "transition_levels": [{"charges": "+1/0", "above_valence_band_eV": 1.33, "below_conduction_band_eV": 1.23}, {"charges": "0/-1", "above_valence_band_eV": 1.83, "below_conduction_band_eV": 0.73}]}, "ground_state": {"method": "r²SCAN+rVV10", "program": "our DFT code", "energy_above_hull_meV_per_atom": 41, "magnetic_order": "none"}, "notes_on_the_results": {"notes": ["VASP then ran HSE06 on three of the defect's structures and on the perfect cell, with the atoms held. Those are the states that were stable in r²SCAN or might become so, and the hybrid hasn't tested any other charge. The valence-band top is the perfect cell's highest level, moved by r²SCAN's step from its k-point to the true top, and the gap of 2.6 eV is HSE06's by our DFT code.", "As the Fermi level rises through the gap, the defect's charge goes from +1 to 0, then −1. (+1/0) lies 1.33 eV above the valence-band top and 1.23 eV below the conduction-band bottom. (0/−1) lies 1.83 eV above the valence-band top and 0.73 eV below the conduction-band bottom.", "Counting from the valence-band top, the study from r²SCAN+rVV10's energies, in the same gap, has (+1/0) at 1.38 eV; (0/−1) at 1.61 eV.", "At a charge of +1, it has 1 Nb at 2.38 Å and 3 Ag at 2.84 Å, where S had 1 Nb at 2.34 Å and 3 Ag at 2.52 Å. At a charge of 0, with one unpaired electron and 85% of the atoms' spin on one Nb, it has 1 Nb at 2.47 Å and 2 Ag at 2.78 to 2.86 Å, where S had 1 Nb at 2.34 Å and 3 Ag at 2.52 Å (of which 1 Ag is now 3.11 Å away), and lies 0.3 Å off the site. At a charge of −1, it has 3 Ag at 2.69 to 2.73 Å, where S had 1 Nb at 2.34 Å and 3 Ag at 2.52 Å (of which 1 Nb is now 4.12 Å away), and lies 1.5 Å off the site.", "HSE06 often makes so wide a gap too narrow, by a few tenths of an eV or, in the widest, by over 2 eV, so levels may lie further from one edge or both than is given, and one just inside the true gap may be missed."], "on_the_method": {"known_error": "Twenty donors' levels were 0.13 eV from measured ones on average, but the eight deeper than 0.1 eV were 0.3 off and the worst 1.2."}}, "run_times": {"this_property": ["Our DFT code, r²SCAN single point, 2 runs (8 atoms): 8 s (54 k-points) and 12 s (256 k-points) on 4 vCPUs (AMD EPYC).", "Our DFT code, r²SCAN single point with band energies, 2 runs (8 atoms, 54 k-points): 11 s (bands at 19 k-points) and 13 s (bands at 13 k-points) on 4 vCPUs (AMD EPYC).", "Our DFT code, HSE06 single point with band energies (8 atoms, 54 k-points, bands at 2 k-points): 43 s on 16 vCPUs (AMD EPYC).", "Our DFT code, r²SCAN single point with band energies (8 atoms, 5×5×5 k-mesh, bands at 4 k-points): 6 s on 4 vCPUs (Intel Xeon).", "Our DFT code, r²SCAN DFPT Γ-point phonons, permittivity and Born charges with their ground state (8 atoms, 5×5×5 k-mesh, further k-points of its own for the field's response): 26 s on 16 vCPUs (AMD EPYC).", "pydefect, finite-size charge corrections, 13 runs: 2 to 6 s each on 4 vCPUs (AMD EPYC), summing to 39 s.", "Its runs, timed or not, include those on the perfect crystal, and the semilocal search for the defect's structures."]}}